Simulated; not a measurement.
{"material": "amorphous SiO₂/largely crystalline HfO₂ with an oxide layer of 75% Al and 25% Pb", "family": "dipole layers between amorphous silica and largely crystalline hafnia", "design": {"dopant": "Pb", "codopant": "Al", "share": 75}, "added_cations_1e14_per_cm2": {"Al": 5.44, "Pb": 1.81}, "method": "Learned potentials made this structure. NEP89 quenched the two films, and PET-MAD relaxed them, and then, with every mass set to 25 u, melted the middle of the stack at 5000 K, held it at 3200 K for 4.5 ps, cooled it to 1400 K in 9 ps and then to 100 K, and relaxed it. r²SCAN at 500 eV (PAW, Γ point, dipole correction) then relaxed it for up to 12 steps, towards 0.12 eV/Å. Atoms tagged 0 stayed where the potentials put them, and those tagged 2 moved as one body. The undoped stacks' and crystalline oxides' values were calculated beforehand in the DFT code, with the same PAW files. A threshold shift is the vacuum step of a blank, which is the same stack with a layer of HfO₂, less this stack's.", "check_against_measurements": "This method missed its check: for six elements, differences between mean shifts were 0.32 V off, where 0.25 was allowed and predicting no change gives 0.44. That supports a large change's direction, and not its size. The other quantities are unchecked. Measured with Al alone, in other stacks: +40 mV for each 10¹⁴/cm² (Suarez-Segovia et al., IEEE Electron Device Letters), and +0.12 V for 0.56 nm of its oxide (Zheng et al., IEEE Transactions on Electron Devices, 2022). No measured shift was compared for Pb.", "limits": "There is no silicon channel, gate metal or fixed charge, and the layer was put at the interface by hand. The potentials have no explicit long-range electrostatics. PET-MAD's energies favour large dipoles more than r²SCAN's do, so it probably exaggerates differences between layers. The slab's free faces can set its gap. The melt's height is fixed by an assumed volume for each oxide, which the added thickness mostly repeats.", "note": "This is one small glass. Its step scatters from glass to glass by 0.6 to 1.2 V, depending on the layer, so only the mean of many is a prediction. A state's shares are as the DFT code divides it among the atoms, and another division would give other shares.", "zero_of_the_shifts": "The blank only adds HfO₂ to HfO₂, which should shift nothing, yet its vacuum step lies 0.26 ± 0.05 V from that of the stack with no layer, for an unknown cause. So the zero of these shifts is unsure by about that much, and those from the blank were mostly more negative than the measured ones. This layer's mean shift is negative from the blank and positive from the stack with no layer, so the calculation doesn't show which way it moves a threshold.", "threshold_shift_of_all_cells_V": {"mean": -0.208, "standard_error": 0.081, "cells": 128, "mean_from_the_stack_with_no_layer": 0.057}, "r2SCAN": {"vacuum_step_hafnia_less_silica_eV": -2.134, "slab_gap_eV": 3.68, "highest_filled_state_shares": {"Si": 0.0, "O": 0.95, "Hf": 0.01, "Al": 0.04, "Pb": 0.0}, "lowest_empty_state_shares": {"Si": 0.0, "O": 0.36, "Hf": 0.22, "Al": 0.03, "Pb": 0.39}, "threshold_shift_V": 0.113, "largest_force_left_eV_per_angstrom": 0.851, "dopants": {"Al": {"effective_coordination_number": 4.15, "oxygen_bond_angstrom": 1.792, "share_of_its_oxygens_on_Si": 0.21, "share_of_its_oxygens_on_Hf": 0.63}, "Pb": {"effective_coordination_number": 3.2, "oxygen_bond_angstrom": 2.407, "share_of_its_oxygens_on_Si": 0.0, "share_of_its_oxygens_on_Hf": 0.86}}, "Si_O_Si_bridges": 46, "oxygens_on_one_Si": 4, "O_O_bonds": 0}, "structure_from_the_learned_potentials": {"cell_angstrom": [10.5, 10.5, 29.0], "elements": "Si O O Si O O Si O O O O O O O O O O O Si Si O Si O O O O Si Si O O Si O O Si Si O Si O Si Si O O O O Si Si O O O O O O O Si Si O O O Si Si Si O O Si O O O Si O O O Si O Hf Hf O Hf O O O Hf O O Hf O O O O O O Hf Hf Hf O O O O Hf O Hf Hf O O Hf Hf O O Hf O Hf Hf O Hf O Hf O Hf O O O O O Hf O O Hf O O O Hf O O O O O O O O O O O Hf O Hf O O O Al O Al Al Al Pb O O O Al O O Al O O Pb", "tags": "1101100101110010011011110110010001000101000001111001001000110110100010101112221221122122211212112222111212211222211211112211221211212112212211121111111111111111111", "positions_angstrom": [[4.088, 9.886, 11.59], [3.609, 6.783, 9.84], [6.627, 9.704, 5.536], [9.356, 2.014, 12.038], [7.925, 6.514, 12.181], [6.718, 4.893, 7.73], [4.509, 2.993, 8.444], [5.891, 2.909, 9.281], [7.6, 8.615, 7.828], [3.372, 0.153, 16.53], [5.357, 5.994, 11.653], [7.011, 9.836, 10.269], [5.556, 5.339, 5.393], [1.045, 4.351, 6.054], [4.011, 9.791, 9.984], [8.348, 3.036, 8.394], [1.243, 9.675, 5.667], [7.395, 4.761, 10.316], [1.197, 6.034, 11.263], [0.204, 8.68, 6.444], [4.185, 8.325, 12.028], [6.975, 10.452, 11.8], [2.7, 0.068, 12.144], [9.184, 2.978, 13.29], [4.457, 6.346, 7.513], [7.946, 1.265, 11.742], [3.975, 6.831, 11.42], [7.862, 9.688, 6.613], [9.864, 2.401, 6.357], [1.278, 4.639, 10.452], [4.021, 10.445, 8.553], [7.293, 3.114, 5.945], [2.915, 6.08, 5.42], [0.808, 3.152, 10.021], [3.371, 5.82, 8.576], [4.822, 3.277, 6.864], [7.117, 3.914, 8.974], [0.1, 0.951, 12.35], [1.555, 5.878, 6.31], [6.872, 6.126, 11.037], [3.652, 4.265, 8.993], [3.831, 10.454, 5.433], [1.917, 5.953, 7.891], [3.85, 1.557, 8.642], [6.113, 4.17, 6.392], [1.347, 0.58, 11.366], [6.806, 7.264, 9.896], [0.931, 7.296, 10.263], [5.359, 0.29, 12.011], [1.891, 1.73, 6.286], [5.171, 9.845, 7.571], [1.767, 1.963, 10.607], [8.015, 0.734, 7.102], [0.844, 2.901, 6.79], [9.273, 6.624, 13.07], [9.223, 9.119, 5.935], [2.683, 10.059, 7.718], [0.941, 3.118, 8.404], [0.221, 8.625, 9.647], [7.632, 8.58, 9.464], [2.395, 0.167, 6.231], [2.612, 6.214, 12.088], [9.747, 8.09, 13.456], [8.362, 2.306, 6.923], [0.872, 9.924, 10.35], [4.749, 7.971, 5.514], [0.517, 7.113, 6.052], [4.431, 6.442, 5.899], [9.159, 8.448, 9.991], [0.293, 8.938, 8.051], [9.858, 2.831, 10.698], [5.069, 9.499, 5.972], [8.229, 8.995, 17.996], [6.5, 1.924, 19.404], [9.044, 0.217, 17.446], [3.722, 9.054, 21.787], [4.839, 7.306, 22.076], [6.204, 0.303, 23.549], [2.252, 3.647, 19.783], [3.72, 5.56, 21.788], [4.837, 0.305, 22.074], [7.193, 7.621, 15.317], [7.356, 4.211, 15.534], [7.502, 9.048, 23.177], [3.722, 2.057, 21.786], [10.398, 7.386, 19.769], [8.972, 5.552, 21.788], [6.248, 2.049, 21.59], [8.646, 0.299, 23.599], [7.573, 3.702, 18.999], [9.378, 7.345, 17.948], [2.254, 9.053, 23.181], [1.354, 5.434, 19.532], [3.398, 3.807, 23.6], [7.715, 7.172, 19.539], [5.104, 3.731, 19.808], [8.646, 3.797, 23.598], [4.836, 3.808, 22.074], [8.651, 7.301, 23.605], [7.499, 2.048, 23.175], [2.027, 9.157, 16.545], [10.044, 3.718, 15.95], [0.178, 5.475, 17.89], [2.251, 2.055, 23.176], [3.894, 7.097, 18.258], [0.955, 3.806, 23.55], [8.973, 9.048, 21.787], [1.278, 8.945, 19.617], [2.661, 1.441, 18.787], [10.09, 7.3, 22.079], [10.086, 3.8, 22.075], [1.002, 9.044, 21.597], [7.502, 5.55, 23.177], [0.184, 0.226, 20.043], [6.698, 9.033, 19.483], [3.403, 7.308, 23.607], [0.899, 2.044, 19.524], [7.68, 0.336, 19.706], [2.894, 5.308, 18.091], [5.002, 0.387, 19.99], [6.25, 9.047, 21.593], [6.21, 7.301, 23.55], [3.61, 3.317, 18.314], [2.996, 9.215, 18.589], [6.205, 3.804, 23.548], [2.251, 5.556, 23.18], [2.403, 7.146, 19.733], [0.998, 2.049, 21.592], [8.207, 5.809, 17.376], [9.266, 3.937, 17.796], [6.249, 5.551, 21.592], [8.986, 5.715, 14.404], [0.999, 5.549, 21.594], [10.242, 3.843, 19.834], [0.429, 9.483, 17.857], [3.397, 0.307, 23.599], [8.971, 2.048, 21.784], [3.039, 7.498, 16.475], [0.96, 7.3, 23.555], [0.956, 0.305, 23.55], [5.042, 1.761, 17.817], [6.561, 5.546, 19.34], [5.173, 7.413, 19.903], [10.087, 0.3, 22.075], [0.004, 5.868, 12.325], [5.527, 9.643, 17.893], [10.422, 7.687, 16.213], [7.227, 9.275, 14.703], [8.845, 9.992, 15.535], [5.943, 0.514, 16.748], [8.844, 3.914, 14.667], [3.992, 0.216, 18.432], [1.526, 5.17, 15.876], [5.438, 5.874, 17.804], [7.401, 9.469, 12.972], [7.423, 1.331, 17.341], [7.559, 5.971, 15.647], [10.061, 1.965, 17.981], [1.124, 9.866, 14.958], [10.133, 8.905, 14.912], [2.736, 3.205, 16.485], [6.037, 10.441, 15.18], [2.709, 1.524, 14.942]]}, "structure_after_r2SCAN": {"cell_angstrom": [10.5, 10.5, 29.0], "elements": "Si O O Si O O Si O O O O O O O O O O O Si Si O Si O O O O Si Si O O Si O O Si Si O Si O Si Si O O O O Si Si O O O O O O O Si Si O O O Si Si Si O O Si O O O Si O O O Si O Hf Hf O Hf O O O Hf O O Hf O O O O O O Hf Hf Hf O O O O Hf O Hf Hf O O Hf Hf O O Hf O Hf Hf O Hf O Hf O Hf O O O O O Hf O O Hf O O O Hf O O O O O O O O O O O Hf O Hf O O O Al O Al Al Al Pb O O O Al O O Al O O Pb", "tags": "1101100101110010011011110110010001000101000001111001001000110110100010101112221221122122211212112222111212211222211211112211221211212112212211121111111111111111111", "positions_angstrom": [[4.047, 9.897, 11.586], [3.593, 6.787, 9.843], [6.627, 9.704, 5.536], [9.284, 2.059, 11.951], [7.888, 6.523, 12.186], [6.718, 4.893, 7.73], [4.509, 2.993, 8.444], [5.89, 2.912, 9.28], [7.6, 8.615, 7.828], [3.969, 0.427, 16.28], [5.327, 5.987, 11.655], [6.945, 9.821, 10.22], [5.556, 5.339, 5.393], [1.045, 4.351, 6.054], [4.007, 9.789, 9.983], [8.348, 3.036, 8.394], [1.243, 9.675, 5.667], [7.38, 4.757, 10.323], [1.18, 6.055, 11.234], [0.204, 8.68, 6.444], [4.163, 8.335, 12.032], [6.952, 10.461, 11.728], [2.67, 0.094, 12.12], [8.93, 3.068, 13.122], [4.457, 6.346, 7.513], [7.909, 1.265, 11.6], [3.954, 6.843, 11.42], [7.862, 9.688, 6.613], [9.864, 2.401, 6.357], [1.284, 4.666, 10.423], [4.021, 10.445, 8.553], [7.293, 3.114, 5.945], [2.915, 6.08, 5.42], [0.805, 3.176, 10.007], [3.371, 5.82, 8.576], [4.822, 3.277, 6.864], [7.117, 3.914, 8.974], [0.033, 1.028, 12.329], [1.555, 5.878, 6.31], [6.844, 6.118, 11.036], [3.652, 4.265, 8.993], [3.831, 10.454, 5.433], [1.917, 5.953, 7.891], [3.85, 1.557, 8.642], [6.113, 4.17, 6.392], [1.304, 0.625, 11.381], [6.79, 7.25, 9.892], [0.918, 7.331, 10.258], [5.339, 0.286, 12.014], [1.891, 1.73, 6.286], [5.171, 9.845, 7.571], [1.753, 2.001, 10.626], [8.015, 0.734, 7.102], [0.844, 2.901, 6.79], [9.265, 6.613, 13.023], [9.223, 9.119, 5.935], [2.683, 10.059, 7.718], [0.941, 3.118, 8.404], [0.196, 8.661, 9.65], [7.611, 8.566, 9.45], [2.395, 0.167, 6.231], [2.582, 6.243, 12.09], [9.762, 8.076, 13.402], [8.362, 2.306, 6.923], [0.816, 9.973, 10.357], [4.749, 7.971, 5.514], [0.517, 7.113, 6.052], [4.431, 6.442, 5.899], [9.132, 8.462, 9.99], [0.293, 8.938, 8.051], [9.834, 2.871, 10.634], [5.069, 9.499, 5.972], [8.831, 9.218, 18.032], [6.862, 2.016, 19.378], [9.701, 0.269, 17.196], [4.072, 9.132, 21.625], [5.189, 7.383, 21.914], [6.554, 0.38, 23.386], [2.671, 3.901, 19.521], [4.07, 5.637, 21.625], [5.187, 0.382, 21.911], [7.307, 7.842, 15.342], [6.885, 4.568, 14.972], [7.853, 9.126, 23.014], [4.072, 2.134, 21.623], [10.712, 7.475, 19.503], [9.322, 5.629, 21.626], [6.598, 2.126, 21.428], [8.997, 0.376, 23.436], [7.907, 3.825, 19.053], [9.426, 7.236, 17.813], [2.604, 9.13, 23.018], [1.473, 5.533, 19.323], [3.748, 3.884, 23.438], [7.974, 7.256, 19.363], [5.481, 3.778, 19.786], [8.997, 3.875, 23.435], [5.186, 3.885, 21.911], [9.002, 7.378, 23.442], [7.849, 2.126, 23.012], [2.627, 9.477, 16.204], [9.471, 3.537, 15.829], [0.154, 5.423, 17.735], [2.601, 2.132, 23.013], [4.067, 7.191, 18.159], [1.305, 3.883, 23.387], [9.323, 9.126, 21.625], [1.603, 9.062, 19.369], [3.187, 1.698, 18.542], [10.441, 7.378, 21.917], [10.437, 3.878, 21.912], [1.352, 9.121, 21.434], [7.852, 5.627, 23.014], [0.619, 0.332, 19.825], [7.108, 9.221, 19.361], [3.753, 7.385, 23.444], [1.452, 2.171, 19.357], [7.983, 0.434, 19.825], [2.806, 5.559, 17.742], [5.34, 0.49, 19.819], [6.6, 9.124, 21.43], [6.56, 7.378, 23.388], [4.1, 3.734, 18.061], [3.434, 9.354, 18.421], [6.555, 3.881, 23.386], [2.601, 5.633, 23.017], [2.671, 7.235, 19.592], [1.348, 2.126, 21.43], [8.081, 5.787, 17.227], [9.448, 3.723, 17.704], [6.599, 5.628, 21.429], [9.001, 5.752, 14.391], [1.35, 5.626, 21.432], [10.648, 3.85, 19.758], [1.037, 9.759, 17.493], [3.747, 0.384, 23.436], [9.321, 2.125, 21.622], [3.39, 7.665, 16.293], [1.31, 7.377, 23.393], [1.306, 0.382, 23.387], [5.599, 2.028, 17.643], [6.797, 5.588, 19.216], [5.484, 7.446, 19.653], [10.437, 0.377, 21.912], [-0.028, 5.85, 12.267], [6.095, 9.926, 17.737], [10.492, 7.603, 16.151], [7.524, 9.459, 14.634], [9.201, 10.012, 15.402], [6.618, 0.802, 16.752], [8.473, 3.983, 14.478], [4.428, 0.413, 18.193], [1.787, 5.609, 15.733], [5.294, 5.478, 17.884], [7.432, 9.504, 12.91], [8.099, 1.535, 17.441], [7.522, 6.129, 15.483], [10.698, 2.085, 17.762], [1.448, 9.56, 14.72], [10.401, 8.785, 14.819], [3.582, 3.581, 16.168], [6.627, 10.929, 15.11], [4.53, 2.144, 14.777]]}, "run_times": ["melt and quench of 2 cells with the learned potential PET-MAD, 64 runs (163 atoms): 2,264 to 5,360 s each on 4 vCPUs (AMD EPYC, Intel Xeon).", "r²SCAN relaxation, 128 runs (163 atoms): 98 to 851 s each on 16 vCPUs (AMD EPYC, Intel Xeon).", "HSE06 single point, 4 runs (163 atoms): 408 to 839 s each on 16 vCPUs (AMD EPYC, Intel Xeon)."]}